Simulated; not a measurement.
{"title": "A matched pair for the selective deposition of Ru: RuO₄, with no inhibitor, on TiN(100) and on SiO₂", "precursor": "RuO₄ [ruthenium tetroxide]", "co-reactant": "H₂ [hydrogen]", "series": ["Selective deposition: RuO₄ [ruthenium tetroxide], with no inhibitor, on two surfaces. The first is each member in turn, and the second is amorphous SiO₂ with 4.1 OH per nm²", "Selective deposition: each precursor, with no inhibitor, on two surfaces. The first is bare TiN(100), and the second is amorphous SiO₂ with 4.1 OH per nm²"], "method": "Plane-wave PAW DFT, on periodic slabs. Learned potentials quenched any glass and proposed the poses and paths, and r²SCAN+rVV10 refined the lowest, so it gives the structures, bond lengths and charges. The other functionals' energies are single points on those structures, with hybrids only where the slab has a gap. A lower pose or path may exist, and only a few sorts of first reaction were searched.", "known_errors": "Such calculations failed our test of whether they predict a measured selectivity. A kinetic rule, which we fixed beforehand, turned their energies into a call of growth on one surface, on the other, or with no selectivity. It was right for 22 of 50 published cases (44%), where always saying “no selectivity” is right for 25. Of the 25 selective cases it got 6 and had 3 backwards, and it called 9 of the other 25 selective. Where all the functionals agreed it was right for 19 of 38. On 24 further cases it got 11, as does that same guess. This tests the slabs, the energies and that rule together, and says nothing of any one energy's accuracy. The simpler comparisons of rates that are given here weren't tested themselves, and neither they nor the methods' agreement should be read as a forecast of whether or where a film grows. Each surface is one small, ideal patch, which is taken to stay as it is. A rate is that of the most reactive site that was found, however scarce, so a face with few such sites can seem as reactive as one with many. Steps, grain boundaries, dirt, later reactions, the precursor's decomposition in the gas and the growth of nuclei are left out, so a ratio of first steps' rates isn't a film's selectivity. This method's transition states missed our check against measurements: r²SCAN+rVV10 put 18 of 19, mostly of small molecules on silicon and metals, lower against the gas than experiments do, and was off by 0.38 eV on average (76% of their mean size, or 3.7 decades in a rate at 250 °C), and rev-vdW-DF2 by 0.30 eV (59%). A second check judged r²SCAN+rVV10's mean errors by pass marks that we fixed beforehand. Its measurements are mostly of small molecules, and its desorptions mostly of weakly bound ones, near 200 K. The 55 free-energy barriers to desorption from metals were 22% off, mostly too high, which passes, but is no better than guessing one value for all (rev-vdW-DF2 was 30% off, mostly too low, and misses). Without Au and Ag r²SCAN+rVV10's error is 32%, which would miss. The 31 on bare oxides and graphite were 18% off, which passes (rev-vdW-DF2 was 29% off, and misses). The 20 prefactors of desorption were 1.5 decades off, mostly too high, which only just passes, but is no better than guessing one value for all. The 16 free-energy barriers to a first reaction on metals were 26% off, mostly too low, which misses (rev-vdW-DF2 was 26% off, mostly too low, and misses). The 14 free-energy barriers to a layer's decomposition on metals were 51% off, mostly too high, which misses, and is no better than guessing one value for all (rev-vdW-DF2 was 50% off, and misses). The worst was four times too high, in a perfect layer that left its fragments no free site, and 3 more layers gave no value. The 10 chances that a precursor reacts at a collision were 4.2 decades off, too high in 8, which misses, and is no better than guessing one value for all (rev-vdW-DF2 was 4.0 decades off, too high in 8, and misses). About half of those references are our estimates from the dose that saturates a face, whereas the calculation is for its best site. The 12 chances that H₂ or CH₄ reacts at a collision with a metal were 1.6 decades off, too high in 12, which passes (rev-vdW-DF2 was 1.0 decades off, too high in 10, and passes). The 43 full layers' densities were 27% off, which misses. On metals the outcome was right for 42 of 43 molecules that react on heating, and 18 of 27 that leave whole, which misses. Another 5 of its slowest cases hadn't ended. No rate was checked for a precursor of Mo, Ru or Hf, on a native oxide, or for any precursor on a layer. The SiO₂ slab isn't in its lowest form. The values here count from the slab as it was prepared, unless they say otherwise.", "definitions": "Energies are electronic ones, in eV, with no zero-point term. A binding energy, a top and a reaction energy count from the surface and the molecule apart, and are negative where they lie lower. A reaction's top is its highest saddle, or what stands in for one, and its products may lie higher still. Its barrier is that top above the whole molecule's bound state, as it's given. No barrier was searched between that state and the gas or a path's start, so the desorption barrier is taken as the binding's size. A reaction's values are those of the site where its path was followed, and its product may lie lower at another. A table of the fastest reaction's rates takes each method's own fastest at each temperature. A star marks what is bound to the surface, and ·H a molecule or ligand that has taken up a hydrogen.", "rates": {"about": "Rates are by transition-state theory, from each named method's energies on r²SCAN+rVV10's structures, with a value for each temperature. The spread is the range of the methods' logarithms. rev-vdW-DF2 and optB88-vdW are close kin, so their agreement shows little. Gases are ideal, with their translation, rigid rotation, symmetry number and spin. Calculated vibrations are r²SCAN+rVV10's harmonic ones, of the whole molecule and of the surface's light atoms that it engages. A small imaginary one counts as real, and any under 50 cm⁻¹ is raised to that. Estimated vibrations come from a rule of ours, which turns a gas's rigid motions into soft vibrations and is fitted to calculated ones, so their prefactors are only typical ones. On 919 calculated states, most of them outside that fit, it misses the free energy's thermal part by 12% on average (about 13-fold in a rate at 280 °C), and by far more with bulky ligands, so it's shifted to match a like calculated state where there is one. Every site is taken to cover 0.2 nm², to match the calculated one, to ignore its neighbours and to trap each molecule that strikes it while it's empty. Desorption follows from that by detailed balance. “At once” marks a constant over kT/h, about 10¹³ s⁻¹, where this theory fails and no spread is given. A reaction's rate is how fast an unreacted site is converted for good, if that were its only reaction. A product can fall back until its by-product leaves, or until a further step uses it up, which is assumed to take a second. Only the time that a site spends unreacted is counted, so a rate can exceed that step's. An H atom that splits off an arriving molecule on a metal is assumed not to return. The rate includes the wait for a molecule, so it can't exceed the collisions, and methods that all reach that limit may still differ on the barrier. Tunnelling, other conformers and a weakly bound molecule's free gliding are left out, so the spread isn't the whole error. These are single steps on an ideal face, and not rates of growth.", "celsius": [150, 250, 350], "pressures_Pa": {"precursor": 10, "co-reactant": 100}}, "surfaces": {"TiN(100)": {"is": "bare TiN(100)", "work_function_eV": {"r²SCAN+rVV10": 2.79}}, "SiO₂": {"is": "amorphous SiO₂ with 4.1 OH per nm²", "note": "This is one patch of 1.5 nm² of one glass, whose sites differ from each other and from other patches'. It has strained small rings, and hollows about 5 Å deep.", "slab's_band_edges_from_the_vacuum_eV": {"r²SCAN+rVV10": {"highest_filled": -8.15, "lowest_empty": -1.93}, "HSE06-D3(BJ)": {"highest_filled": -9.09, "lowest_empty": -1.75}}}}, "precursor_on_the_clean_surfaces": {"TiN(100)": {"cell": "1.16 nm², 104 atoms before the gas, 3×3 k-points and 540 eV", "doubts": ["Some of these results are doubtful; see the notes after them."], "whole_molecule": {"held_by": "4 bonds between its O and the face's Ti and 1 bond between its Ru and the face's N", "shortest_distances_Å": {"its O to the face's Ti": 1.73, "its Ru to the face's N": 1.98}, "its_most_stretched_bond": "Ru–O, by 22%", "bader_charge_of_the_bound_molecule_e": -2.63, "binding_energy_eV": {"r²SCAN+rVV10": -8.75, "rev-vdW-DF2": -7.29, "optB88-vdW": -7.72, "spread": "1.46 eV (17%)"}, "vibrations": "calculated", "desorption": {"log10_prefactor_per_second_at_250_C": 17.5, "log10_rate_constant_per_second": {"r²SCAN+rVV10": [-85.8, -66.1, -52.7], "rev-vdW-DF2": [-68.4, -51.9, -40.8], "optB88-vdW": [-73.5, -56.1, -44.3], "spread": [17.4, 14.2, 11.9]}}}, "fastest_reaction_by_r²SCAN+rVV10_at_250_C": {"equation": "RuO₄ → RuO₂* + O* + O*, in which further bonds part too", "doubts": ["Some of these results are doubtful; see the notes after them."], "sort": "scission of its Ru–O bond", "lengths_at_its_top_Å": {"Ru–O, parting": 2.93}, "bader_charge_of_the_gas's_atoms_at_its_end_e": -3.13, "barrier_eV": {"r²SCAN+rVV10": 1.77, "rev-vdW-DF2": 1.67, "optB88-vdW": 1.65, "spread": "0.12 eV (7%)"}, "top_eV": {"r²SCAN+rVV10": -6.99, "rev-vdW-DF2": -5.62, "optB88-vdW": -6.07, "spread": "1.37 eV (20%)"}, "reaction_energy_eV": {"r²SCAN+rVV10": -7.85, "rev-vdW-DF2": -6.43, "optB88-vdW": -6.95, "spread": "1.42 eV (18%)"}, "vibrations": "calculated", "log10_prefactor_per_second_at_250_C": 12.9, "notes_on_the_results": {"doubts": ["By r²SCAN+rVV10 at 250 °C its product mostly falls back, so its rate rests on the assumed further step, and would be higher if that is quicker.", "One of its bonds parts where no saddle was located, so its saddle is that of another stage.", "Bonds other than its own changed too, and the energies include that."]}}, "log10_rate_of_the_fastest_reaction_per_site_per_second": {"r²SCAN+rVV10": [-10.1, -8.1, -6.7], "rev-vdW-DF2": [-9.6, -7.7, -6.3], "optB88-vdW": [-8.6, -6.8, -5.6], "spread": [1.5, 1.3, 1.1]}, "notes_on_the_results": {"doubts": ["The bound molecule has a bond far longer than in the gas (Ru–O, by 22%), so it's only loosely called whole."]}}, "SiO₂": {"cell": "1.45 nm², 101 atoms before the gas, 1×1 k-points and 540 eV", "whole_molecule": {"held_by": "no bond or hydrogen bond, going by distances", "shortest_distances_Å": {"its Ru to the face's O": 3.24}, "bader_charge_of_the_bound_molecule_e": -0.02, "binding_energy_eV": {"r²SCAN+rVV10": -0.64, "rev-vdW-DF2": -0.49, "optB88-vdW": -0.7, "HSE06-D3(BJ)": -0.7, "ωB97M-V": -0.62, "spread": "0.21 eV (33%)"}, "vibrations": "calculated", "desorption": {"log10_prefactor_per_second_at_250_C": 15.2, "log10_rate_constant_per_second": {"r²SCAN+rVV10": [8.9, 10.1, 10.9], "rev-vdW-DF2": [10.6, 11.5, 12.1], "optB88-vdW": [8.2, 9.5, 10.4], "HSE06-D3(BJ)": [8.2, 9.6, 10.5], "ωB97M-V": [9.1, 10.3, 11.1], "spread": [2.4, 2.0, 1.7]}}}, "fastest_reaction_by_r²SCAN+rVV10_at_250_C": {"equation": "O–H* + RuO₄ → O–RuO₃(OH)*", "doubts": ["Some of these results are doubtful; see the notes after them."], "sort": "addition of the face's O–H to its oxo ligand", "lengths_at_its_top_Å": {"O–H, parting": 1.39, "H–O, forming": 1.07, "Ru–O, forming": 2.22}, "bader_charge_of_the_gas's_atoms_at_its_end_e": -0.1, "barrier_eV": {"r²SCAN+rVV10": 1.28, "rev-vdW-DF2": 1.2, "optB88-vdW": 1.24, "HSE06-D3(BJ)": 1.5, "ωB97M-V": 1.59, "spread": "0.39 eV (30%)"}, "top_eV": {"r²SCAN+rVV10": 0.64, "rev-vdW-DF2": 0.71, "optB88-vdW": 0.53, "HSE06-D3(BJ)": 0.81, "ωB97M-V": 0.97, "spread": "0.44 eV (69%)"}, "reaction_energy_eV": {"r²SCAN+rVV10": 0.51, "rev-vdW-DF2": 0.62, "optB88-vdW": 0.41, "HSE06-D3(BJ)": 0.64, "ωB97M-V": 0.67, "spread": "0.26 eV (51%)"}, "vibrations": "calculated", "log10_prefactor_per_second_at_250_C": 11.0, "notes_on_the_results": {"doubts": ["By r²SCAN+rVV10 at 250 °C its product mostly falls back, so its rate rests on the assumed further step, and would be higher if that is quicker."]}}, "log10_rate_of_the_fastest_reaction_per_site_per_second": {"r²SCAN+rVV10": [-19.1, -17.8, -16.9], "rev-vdW-DF2": [-20.4, -18.8, -17.7], "optB88-vdW": [-17.9, -16.8, -16.0], "HSE06-D3(BJ)": [-20.7, -19.1, -17.9], "ωB97M-V": [-21.1, -19.4, -18.2], "spread": [3.2, 2.6, 2.2]}}}, "co_reactant_on_the_clean_surface": {"TiN(100)": {"cell": "1.16 nm², 104 atoms before the gas, 3×3 k-points and 510 eV", "whole_molecule": {"held_by": "no bond or hydrogen bond, going by distances", "shortest_distances_Å": {"its H to the face's Ti": 2.24}, "bader_charge_of_the_bound_molecule_e": -0.02, "binding_energy_eV": {"r²SCAN+rVV10": -0.18, "rev-vdW-DF2": -0.12, "optB88-vdW": -0.13, "spread": "0.06 eV (33%)"}, "vibrations": "calculated", "desorption": {"log10_rate_constant_per_second": {"r²SCAN+rVV10": ["at once", "at once", "at once"], "rev-vdW-DF2": ["at once", "at once", "at once"], "optB88-vdW": ["at once", "at once", "at once"]}}}, "fastest_reaction_by_r²SCAN+rVV10_at_250_C": {"equation": "H₂ → H* + H*, on the face's metal atoms", "doubts": ["Some of these results are doubtful; see the notes after them."], "sort": "scission of its H–H bond on the face's metal atoms", "lengths_at_its_top_Å": {"H–H, parting": 1.4}, "bader_charge_of_the_gas's_atoms_at_its_end_e": -1.01, "barrier_eV": {"r²SCAN+rVV10": 1.18, "rev-vdW-DF2": 1.27, "optB88-vdW": 1.26, "spread": "0.09 eV (8%)"}, "top_eV": {"r²SCAN+rVV10": 1.01, "rev-vdW-DF2": 1.16, "optB88-vdW": 1.13, "spread": "0.15 eV (15%)"}, "reaction_energy_eV": {"r²SCAN+rVV10": 0.34, "rev-vdW-DF2": 0.64, "optB88-vdW": 0.52, "spread": "0.30 eV (88%)"}, "vibrations": "calculated", "log10_prefactor_per_second_at_250_C": 12.2, "notes_on_the_results": {"doubts": ["By r²SCAN+rVV10 at 250 °C its H could return within a second, so its rate holds only if that H is carried off."]}}, "log10_rate_of_the_fastest_reaction_per_site_per_second": {"r²SCAN+rVV10": [-7.3, -5.1, -3.6], "rev-vdW-DF2": [-9.1, -6.6, -4.8], "optB88-vdW": [-8.8, -6.3, -4.6], "spread": [1.8, 1.5, 1.2]}, "other_reactions": [{"equation": "H₂ → H* + H*, with one H going to the face's N", "r²SCAN+rVV10": {"top_eV": 0.68, "reaction_energy_eV": 0.59}, "notes_on_the_results": {"doubts": ["At 250 °C its product mostly falls back."]}}]}}, "comparison": {"about": "These are calculated steps on ideal slabs, and no forecast of whether or where a film grows, even where the methods agree. A rule that we built on such steps called 22 of 50 published cases of selective deposition rightly (44%), where always saying “no selectivity” gets 25. What follows comes from the same states as the rates above. The precursor's uptake is how often an empty site gains it for at least a second. Where the bound molecule stays that long, every collision is assumed to count, less any that a calculated saddle before that state turns back. Otherwise it's the collisions times the chance of its likeliest reaction that leaves its central atom there. It has a range where a product can fall back or carry that atom off, or where the whole molecule, if it ignored its neighbours, would fill most sites but leaves within a second, as the further step that uses that state up takes a second or no time. Where r²SCAN+rVV10 has a by-product leave within that second, its calculated exit is the further step, and gives no range.", "log10_of_the_precursor's_uptake_on_TiN(100)_over_that_on_SiO₂": {"r²SCAN+rVV10": ["11.3 to 23.4", "10.0 to 22.0", "9.1 to 21.1"], "rev-vdW-DF2": ["12.2 to 24.7", "10.7 to 23.1", "9.6 to 21.9"], "optB88-vdW": ["10.1 to 22.2", "9.0 to 21.1", "8.2 to 20.3"], "spread": [2.5, 2.0, 1.6]}, "at_250_C": "By r²SCAN+rVV10, on TiN(100) the precursor binds by 8.8 eV and stays, and is assumed to be taken up at every collision, which is an upper limit, as any barrier on its way in is left out. On TiN(100) its bound state already has a bond far longer than in the gas, and so is partly reacted. On SiO₂ the precursor is taken up by reacting (O–H* + RuO₄ → O–RuO₃(OH)*), at under 10^-10 s⁻¹, or at about 10^-6 s⁻¹ if that product, which can fall back, is used up at once. Its calculated uptake is at least tenfold faster on TiN(100) by all 3 methods."}, "run_times": {"about": "Measured hours of all the calculations that this pair draws on, most of which other records share. A card is a GPU.", "programs": ["dft", "dft", "PET-MAD-S 1.6.0", "simple-dftd3 1.7"], "r²SCAN+rVV10": {"core_hours": 137.6}, "rev-vdW-DF2": {"core_hours": 22.39}, "optB88-vdW": {"core_hours": 19.28}, "HSE06-D3(BJ)": {"core_hours": 0.04, "card_hours": 0.03}, "ωB97M-V": {"core_hours": 0.08, "card_hours": 0.05}, "searches, and other runs": {"core_hours": 72.3, "card_hours": 0.03}}}